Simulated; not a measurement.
{"formula": "LuTeBr", "space_group": "Pmmn", "property": "relaxed structure and formation energy", "method": {"name": "r²SCAN+rVV10", "program": "dft", "known_error": "On layered crystals in our tests, it missed measured formation enthalpies by 0.08 eV per atom and volumes by 1.9% on average. Its competing phases and elements may have used any of our builds. Put on one zero, their energies agreed within 0.13 meV per atom in nine of ten, but about one magnetic run in fifty ended in another state."}, "notes": ["The values with spin–orbit coupling rest on a further run, with no atom moved. All the others leave it out.", "The hull is built from a list of measured and predicted phases of these elements, in the same method. Most of those were relaxed by a learned potential and then loosely by DFT, which in a few left the potential's cell as it was.", "The formation energy is relative to hcp Lu (ferromagnetic in r²SCAN+rVV10, unlike the real metal; the moments lower that metal by about 25 meV per Lu atom), trigonal Te and solid Br₂.", "Our list of phases has no other structure of this formula, so none was compared.", "The gap in r²SCAN+rVV10 is typically 20 to 30% too narrow, by our tests."], "values": {"formation_energy_eV_per_atom": -1.755, "energy_above_hull_meV_per_atom": 22, "cohesive_energy_eV_per_atom": 4.61, "band_gap_eV": 1.5, "gap_is_direct": false, "least_direct_gap_eV": 1.61, "density_g_per_cm3": 6.44, "volume_Å3_per_atom": 32.85, "magnetic_order": "none", "formation_energy_with_spin_orbit_eV_per_atom": -1.746, "band_gap_with_spin_orbit_eV": 1.4, "least_direct_gap_with_spin_orbit_eV": 1.5, "dimensions_of_bonding": 2, "is_polar": false, "nearest_neighbours_Å": {"Lu–Br": 2.76, "Lu–Te": 2.99}, "neighbours": {"Lu": "2 Br at 2.76 Å and 4 Te (2 at 2.99 and 2 at 3.01 Å) [LuBr₂Te₄ octahedron, angles 86 to 96°]", "Te": "4 Lu (2 at 2.99 and 2 at 3.01 Å)", "Br": "2 Lu at 2.76 Å (96° apart)"}, "lowest_mixture_of_other_formulas": [{"formula": "Lu2Te3", "space_group": "Fddd", "share_of_atoms": 0.556, "formation_energy_eV_per_atom": -1.55, "structure_is_from": "the Materials Project"}, {"formula": "LuBr3", "space_group": "C2/m", "share_of_atoms": 0.444, "formation_energy_eV_per_atom": -2.062, "structure_is_by_analogy": true}], "energy_above_that_mixture_meV_per_atom": 22}, "structure": {"origin_choice": 2, "cell": {"a": 4.104, "b": 5.966, "c": 8.049}, "sites": [["Lu", "2a", 0.25, 0.25, 0.1453], ["Te", "2b", 0.25, 0.75, 0.1291], ["Br", "2b", 0.25, 0.75, 0.626]], "relaxed_in": "r²SCAN+rVV10", "before_relaxation": {"source": "a calculated one from the Alexandria database", "space_group": "Pmmn", "origin_choice": 2, "cell": {"a": 4.148, "b": 6.027, "c": 8.826}, "sites": [["Lu", "2a", 0.25, 0.25, 0.1339], ["Te", "2b", 0.25, 0.75, 0.1172], ["Br", "2b", 0.25, 0.75, 0.6571]]}}, "notes_on_the_results": {"notes": ["DFT reaches this structure both by itself and after a learned potential has taken the relaxation's first steps. No distortion of lower symmetry was looked for, except any that an order of spins or orbitals brings, so the crystal may be unstable against one.", "Through its 4 Te and 2 Br, Lu shares edges with 6 Lu, and corners with 2 Lu (Lu–Te–Lu 175°).", "The strongest bonds, judged by their lengths, form layers, and the shortest contact between those is Te–Br at 4.00 Å.", "No moments survive from a start with parallel spins.", "The band gap is indirect, from the zone-boundary point k = (0, 0, 0.5) to the zone-boundary point k = (0.5, 0, 0). The least direct gap lies at Γ. Here k is in the reciprocal axes of the conventional cell."]}, "run_times": {"relaxation_and_ground_state": ["r²SCAN+rVV10 single point, 3 runs (6 atoms): from 6 s (36 k-points) to 13 s (48 k-points, spin-polarised) on 4 vCPUs, summing to 30 s.", "r²SCAN+rVV10 relaxation, 3 runs (6 atoms): from 7 s (36 k-points, 2 steps) to 17 s (48 k-points, 7 steps) on 4 vCPUs, summing to 34 s.", "r²SCAN+rVV10 relaxation (6 atoms, 200 k-points, 3 steps): 7 s on 16 vCPUs (AMD EPYC).", "r²SCAN+rVV10 single point with band energies, 3 runs (6 atoms, 48 k-points): from 5 s (bands at 7 k-points) to 12 s (bands at 87 k-points) on 4 vCPUs (AMD EPYC), summing to 23 s.", "r²SCAN+rVV10+SOC single point with band energies (6 atoms, 36 k-points, bands at 12 k-points): 13 s on 4 vCPUs (AMD EPYC).", "Together these used 8.5 vCPU-minutes."]}}